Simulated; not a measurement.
{"formula": "Ca4PdIn", "space_group": "C2/c", "property": "electric field gradients and quadrupole couplings", "method": {"name": "r²SCAN", "program": "our DFT code", "known_error": "In our tests on 74 crystals, 83 quadrupole couplings of various elements lay typically 10% from the measured ones, and within 25% four times in five, though small ones can be far off."}, "notes": ["The gradients are for atoms at rest. Vzz is the tensor's principal value of largest size. A coupling is the size of eQVzz/h, for the isotope's tabulated quadrupole moment Q (Stone, IAEA, INDC(NDS)-0833, 2021). A site's number counts its element's sites in the structure's order.", "Spin–orbit coupling is left out, which can move the gradients at and beside In. In our tests it moved some heavy elements' by next to nothing, and Bi's in Bi₂Se₃ by over half.", "The gradient at Pd is what is left of large parts that cancel. In our repeats of gradients over 0.3 × 10²¹ V/m² that passed our other checks, our DFT code's and VASP's sizes differed by over a quarter at 3 of 36 sites of Pd and 12 of 55 of Pt."], "caution": "Some of these results are doubtful; see the notes after them.", "structure": {"cell": {"a": 9.228, "b": 13.995, "c": 6.06, "beta": 110.76}, "sites": [["Ca", "8f", 0.116, 0.1712, 0.0627], ["Ca", "8f", 0.2063, 0.4281, 0.3496], ["Pd", "4e", 0, 0.0015, 0.25], ["In", "4e", 0, 0.6318, 0.25]], "relaxed_in": "r²SCAN", "starting_structure": "a calculated one from the Alexandria database"}, "values": {"sites": {"Ca1": {"Vzz_1e21_V_per_m2": 2.61, "asymmetry": 0.62, "isotope": "43Ca", "quadrupole_coupling_size_MHz": 2.58, "highest_NQR_line_MHz": 0.53}, "Ca2": {"Vzz_1e21_V_per_m2": -0.95, "asymmetry": 0.83, "isotope": "43Ca", "quadrupole_coupling_size_MHz": 0.942, "highest_NQR_line_MHz": 0.187}, "Pd": {"Vzz_1e21_V_per_m2": -11.4, "asymmetry": 0.14, "isotope": "105Pd", "quadrupole_coupling_size_MHz": 182, "highest_NQR_line_MHz": 54.4}, "In": {"Vzz_1e21_V_per_m2": -6.78, "asymmetry": 0.76, "Vzz_axis": "at 62° to its shortest bond (to Ca)", "isotope": "115In", "quadrupole_coupling_size_MHz": 127, "highest_NQR_line_MHz": 20.1}}}, "ground_state": {"method": "r²SCAN", "program": "our DFT code", "energy_above_hull_meV_per_atom": 56, "magnetic_order": "none"}, "notes_on_the_results": {"notes": ["By Löwdin's projections, In's p orbital along the axis of Vzz holds 1.07 electrons, and the two across it 0.99 each on average. These counts move charge from anions to cations, so they compare only between sites with like neighbours, and to about 0.03 electron. In our tests an imbalance of under 0.2 electron followed the gradient poorly.", "At Ca1, Ca2 and Pd, a coarser mesh of k-points may change the gradient by up to a quarter, or by 0.04 × 10²¹ V/m² where it is small.", "Where the asymmetry is near 1, Vzz's sign and axis say little."]}, "run_times": {"this_property": ["Our DFT code, r²SCAN single point with electric field gradients, 2 runs (12 atoms): 13 s (288 k-points) and 24 s (528 k-points) on 16 vCPUs (AMD EPYC).", "Our DFT code, r²SCAN single point (12 atoms, 288 k-points): 22 s on 16 vCPUs (AMD EPYC).", "Together these used 16 vCPU-minutes."]}}